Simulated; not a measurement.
{"formula": "SrMgF4", "space_group": "Cmcm", "property": "infrared spectrum", "method": {"name": "r²SCAN, from the harmonic vibrations at Γ and the Born charges", "program": "dft", "known_error": "In our tests of r²SCAN on 200 measured infrared and Raman lines of 41 crystals, half of the frequencies were within 1.6% and nine in ten within 7%, soft ones worst, but no intensity was compared with a measurement."}, "notes": ["By symmetry, the optical modes are 5Ag + 4B1g + B2g + 5B3g, seen in Raman spectra alone; 6B1u + 6B2u + 4B3u, seen in infrared spectra alone; and 2Au, seen in neither.", "Only a few kinds of bond are examined in naming a mode's motion, so it may also stretch others.", "The lines are at their harmonic, transverse frequencies, and a negative one is imaginary. Stability away from Γ wasn't calculated. Intensities are areas, averaged over directions and for a mole of the formula as it's written. A relative one has the largest as 100, and is null where symmetry forbids the line. Brackets give the direction of the field that is absorbed. Only the main shares of the kinetic energy are given.", "The remaining notes are on the crystal's structure and ground state.", "A real form can lie above another if it is made at high pressure or temperature. DFT can also misrank two forms, as r²SCAN puts rutile above anatase, and hcp Co above bcc.", "The gap of a halide in r²SCAN is typically 25 to 35% too narrow, by our tests."], "caution": "Some of these results are doubtful; see the notes after them.", "structure": {"cell": {"a": 4.031, "b": 14.581, "c": 5.511}, "sites": [["Sr", "4c", 0, 0.3358, 0.25], ["Mg", "4c", 0, 0.0904, 0.25], ["F", "4a", 0, 0, 0], ["F", "4c", 0, 0.6, 0.25], ["F", "8f", 0, 0.1873, 0.0014]], "relaxed_in": "r²SCAN", "starting_structure": "a calculated one from the Materials Project"}, "values": {"infrared_active_lines": 16, "strongest_line_cm-1": null, "as_calculated_for_the_unstable_structure": {"strongest_line_cm-1": 285, "its_intensity_km_per_mol": 349, "total_intensity_km_per_mol": 1418, "highest_polar_longitudinal_frequency_cm-1": 653, "lines": [{"frequency_cm-1": -111, "symmetry": "B1u (∥ c)", "relative_intensity": 4, "raman_active": false, "kinetic_energy": "F 91%"}, {"frequency_cm-1": 88, "symmetry": "B1u (∥ c)", "relative_intensity": 21, "raman_active": false, "kinetic_energy": "F 75%, Sr 22%"}, {"frequency_cm-1": 89, "symmetry": "B2u (∥ b)", "relative_intensity": 33, "raman_active": false, "kinetic_energy": "Sr 48%, F 46%"}, {"frequency_cm-1": 100, "symmetry": "B3g", "relative_intensity": null, "raman_active": true, "kinetic_energy": "Sr 70%, F 30%"}, {"frequency_cm-1": 102, "symmetry": "B3u (∥ a)", "relative_intensity": 14, "raman_active": false, "kinetic_energy": "F 66%, Sr 27%"}, {"frequency_cm-1": 103, "symmetry": "B1g", "relative_intensity": null, "raman_active": true, "kinetic_energy": "Sr 78%"}, {"frequency_cm-1": 103, "symmetry": "Ag", "relative_intensity": null, "raman_active": true, "kinetic_energy": "Sr 93%"}, {"frequency_cm-1": 122, "symmetry": "Au", "relative_intensity": null, "raman_active": false, "kinetic_energy": "F 100%"}, {"frequency_cm-1": 135, "symmetry": "B3g", "relative_intensity": null, "raman_active": true, "kinetic_energy": "F 85%"}, {"frequency_cm-1": 180, "symmetry": "B2u (∥ b)", "relative_intensity": 0, "raman_active": false, "kinetic_energy": "F 100%"}, {"frequency_cm-1": 193, "symmetry": "Ag", "relative_intensity": null, "raman_active": true, "kinetic_energy": "F 86%"}, {"frequency_cm-1": 203, "symmetry": "B1g", "relative_intensity": null, "raman_active": true, "kinetic_energy": "Mg 56%, F 26%, Sr 18%"}, {"frequency_cm-1": 209, "symmetry": "B1u (∥ c)", "relative_intensity": 29, "raman_active": false, "kinetic_energy": "F 80%, Sr 20%"}, {"frequency_cm-1": 224, "symmetry": "B3g", "relative_intensity": null, "raman_active": true, "kinetic_energy": "F 79%, Sr 21%"}, {"frequency_cm-1": 228, "symmetry": "B3u (∥ a)", "relative_intensity": 0, "raman_active": false, "kinetic_energy": "F 50%, Mg 31%, Sr 19%"}, {"frequency_cm-1": 259, "symmetry": "Au", "relative_intensity": null, "raman_active": false, "kinetic_energy": "F 100%"}, {"frequency_cm-1": 285, "symmetry": "B3u (∥ a)", "relative_intensity": 100, "raman_active": false, "kinetic_energy": "F 64%, Mg 29%"}, {"frequency_cm-1": 288, "symmetry": "Ag", "relative_intensity": null, "raman_active": true, "kinetic_energy": "F 88%"}, {"frequency_cm-1": 300, "symmetry": "B1u (∥ c)", "relative_intensity": 7, "raman_active": false, "kinetic_energy": "F 76%, Mg 21%"}, {"frequency_cm-1": 310, "symmetry": "B2u (∥ b)", "relative_intensity": 13, "raman_active": false, "kinetic_energy": "F 65%, Mg 32%"}, {"frequency_cm-1": 321, "symmetry": "B2g", "relative_intensity": null, "raman_active": true, "kinetic_energy": "F 100%"}, {"frequency_cm-1": 326, "symmetry": "B1g", "relative_intensity": null, "raman_active": true, "kinetic_energy": "F 81%, Mg 15%"}, {"frequency_cm-1": 335, "symmetry": "B3g", "relative_intensity": null, "raman_active": true, "kinetic_energy": "F 92%"}, {"frequency_cm-1": 336, "symmetry": "B2u (∥ b)", "relative_intensity": 30, "raman_active": false, "kinetic_energy": "F 87%"}, {"frequency_cm-1": 343, "symmetry": "B1u (∥ c)", "relative_intensity": 29, "raman_active": false, "kinetic_energy": "F 74%, Mg 26%", "motion": "stretches Mg–F"}, {"frequency_cm-1": 362, "symmetry": "Ag", "relative_intensity": null, "raman_active": true, "kinetic_energy": "F 86%"}, {"frequency_cm-1": 433, "symmetry": "B1g", "relative_intensity": null, "raman_active": true, "kinetic_energy": "F 80%, Mg 20%", "motion": "stretches Mg–F"}, {"frequency_cm-1": 434, "symmetry": "B2u (∥ b)", "relative_intensity": 13, "raman_active": false, "kinetic_energy": "F 87%", "motion": "stretches Mg–F"}, {"frequency_cm-1": 434, "symmetry": "B3u (∥ a)", "relative_intensity": 30, "raman_active": false, "kinetic_energy": "F 80%, Mg 20%", "motion": "stretches Mg–F"}, {"frequency_cm-1": 480, "symmetry": "B3g", "relative_intensity": null, "raman_active": true, "kinetic_energy": "Mg 84%", "motion": "stretches Mg–F"}, {"frequency_cm-1": 513, "symmetry": "Ag", "relative_intensity": null, "raman_active": true, "kinetic_energy": "Mg 66%, F 33%", "motion": "stretches Mg–F"}, {"frequency_cm-1": 578, "symmetry": "B1u (∥ c)", "relative_intensity": 48, "raman_active": false, "kinetic_energy": "F 64%, Mg 36%", "motion": "stretches Mg–F"}, {"frequency_cm-1": 610, "symmetry": "B2u (∥ b)", "relative_intensity": 36, "raman_active": false, "kinetic_energy": "F 75%, Mg 25%", "motion": "stretches Mg–F"}]}}, "ground_state": {"method": "r²SCAN", "program": "dft", "energy_above_hull_meV_per_atom": 54, "magnetic_order": "none"}, "notes_on_the_results": {"notes": ["No line or strength counts as a value, since the structure is unstable.", "The Born charges, as means over directions and each element's atoms, are 2.44 for Sr, 1.95 for Mg and −1.10 for F.", "An imaginary frequency means that in r²SCAN the crystal would distort along that vibration. Moving the atoms along the vibration at 111i cm⁻¹ would lower the space group to Cmc2_1.", "The remaining notes are on the crystal's structure and ground state.", "Another structure of this formula, a measured one (COD 2012071) in space group P2_1, lies 38 meV per atom below the crystal."]}, "run_times": {"this_property": ["r²SCAN DFPT Γ-point phonons, permittivity and Born charges with their ground state (12 atoms, 60 k-points, further k-points of its own for the field's response): 18 s on 16 vCPUs (AMD EPYC)."]}}